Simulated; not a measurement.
{"formula": "Ba2RhPt3In4", "space_group": "P-4m2", "property": "magnetic moments under pressure", "method": {"name": "r²SCAN, from cells of slightly less and more volume with the shape and atoms relaxed, at 0 K", "program": "dft", "known_error": "In our tests of r²SCAN on three strongly magnetic metals, the net moment's fall with pressure was within 12% of the measured one in two of them, but three times too small in YFe₂, and in 29 crystals whose d ln m/d ln V was 1 or more, another meta-GGA found no magnetic order in half, and typically differed by a factor of two in the rest."}, "notes": ["The values leave out spin–orbit coupling."], "caution": "Some of these results are doubtful; see the notes after them.", "structure": {"cell": {"a": 4.704, "c": 10.931}, "sites": [["Ba", "2g", 0, 0.5, 0.2377], ["Rh", "1a", 0, 0, 0], ["Pt", "1b", 0.5, 0.5, 0], ["Pt", "2g", 0, 0.5, 0.6306], ["In", "1c", 0.5, 0.5, 0.5], ["In", "1d", 0, 0, 0.5], ["In", "2g", 0, 0.5, 0.8805]], "relaxed_in": "r²SCAN", "starting_structure": "a calculated one from the Alexandria database"}, "values": {"log_moment_slope_with_log_volume": null, "hydrostatic_bulk_modulus_GPa": 79.5}, "ground_state": {"method": "r²SCAN", "program": "dft", "energy_above_hull_meV_per_atom": 29, "magnetic_order": "ferromagnetic", "kind_of_order_is_decided_in_this_method": false}, "notes_on_the_results": {"notes": ["With 2% less and more volume (steps of 0.02 in ln V), and the shape and atoms relaxed, in the same magnetic order, the pressure changes by +1.65 and −1.53 GPa, which is a bulk modulus of 79.5 GPa. Each 1% of volume changes a by 0.47% and c by 0.06%.", "The moments are too weak for a slope, at 0.035 μB per atom. From the squeezed cell to the stretched one, the integral of the spin density's size is 0.026, 0.035 and 0.041 μB per atom.", "In this method a strain lowers the structure's energy, so it is mechanically unstable, and these results are for it with its symmetry kept.", "The remaining notes are on the crystal's structure and ground state.", "The magnetic order is undecided, since the lowest states are too close to rank with confidence. DFT often gives a metal weak moments that the real one lacks, so this one's may not be real."]}, "run_times": {"this_property": ["r²SCAN relaxation in a fixed cell, 7 runs (10 atoms, 384 k-points, spin-polarised): from 18 s (1 step) to 60 s (3 steps) on 16 vCPUs (AMD EPYC), summing to 4.8 min."]}}